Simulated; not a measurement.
{"formula": "Pu2O(AsO4)2", "space_group": "C222_1", "property": "Bader charges", "method": {"name": "r²SCAN+U (U = 1 eV on Pu), with Bader's analysis of the density", "program": "our DFT code", "known_error": "In our tests on over 100 crystals, our DFT code's and VASP's mean charges of an element differed by 0.01 e in the median, and by about 0.3 e at most, in perchlorates, where our DFT code's match a calculation with all the electrons."}, "notes": ["Sites are numbered by element in the order of the structure's list, and are given only where an element's atoms differ by 0.05 e or more.", "A Bader charge is not an oxidation state: in a salt it's usually smaller, and in an alloy it also counts how the atoms share the space.", "Our own script averages the atoms' charges, and gives any maximum of the density on a bond between two like atoms of a non-metal or metalloid to those atoms.", "The values leave out spin–orbit coupling.", "The remaining notes are on the crystal's structure and ground state.", "An order of f orbitals can distort a crystal far more here than it really does.", "r²SCAN+U can choose the wrong magnetic order, or give one to a crystal that really has none."], "caution": "The crystal's structure or ground state is in some doubt; see the notes after the results.", "structure": {"cell": {"a": 7.127, "b": 9.325, "c": 12.853}, "sites": [["Pu", "8c", 0.237, 0.2026, 0.0645], ["As", "8c", 0.2317, 0.4008, 0.8559], ["O", "4a", 0.2596, 0, 0], ["O", "8c", 0.0633, 0.2977, 0.9138], ["O", "8c", 0.086, 0.1647, 0.4272], ["O", "8c", 0.1952, 0.4247, 0.1246], ["O", "8c", 0.2445, 0.13, 0.2292]], "relaxed_in": "r²SCAN+U (U = 1 eV on Pu)", "starting_structure": "a guess, made by putting other elements into another crystal's structure, and relaxing or resizing it with learned potentials"}, "values": {"mean_charges_e": {"Pu": 2.63, "As": 2.88, "O": -1.22}, "charges_of_unlike_sites_e": {"O1": -1.12, "O2": -1.25, "O3": -1.26, "O4": -1.22, "O5": -1.23}, "mean_basin_volumes_Å3": {"Pu": 16.1, "As": 8.0, "O": 17.1}}, "ground_state": {"method": "r²SCAN+U", "program": "our DFT code", "energy_above_hull_meV_per_atom": 0, "magnetic_order": "ferromagnetic", "kind_of_order_is_decided_in_this_method": false}, "notes_on_the_results": {"notes": ["The basins leave out 6% of the cell, where the density is under 0.001 electrons per bohr³.", "The remaining notes are on the crystal's structure and ground state.", "The crystal's relaxation began in space group Cmce with 26 atoms in the primitive cell, and didn't keep that symmetry.", "The ground state's moments on plutonium are the spins alone, without the orbital moments that spin–orbit coupling brings. The real moments on plutonium, and their order, may be quite different, or they may vanish.", "The magnetic order is undecided, since the lowest states are too close to rank with confidence."]}, "run_times": {"this_property": ["Our DFT code, r²SCAN+U single point with Bader charges (26 atoms, 96 k-points, spin-polarised): 2.6 min on 16 vCPUs (Intel Xeon)."]}}